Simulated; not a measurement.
{"formula": "Hf2MnCo2Al5", "space_group": "P4/mbm", "property": "Bader charges", "method": {"name": "r²SCAN, with Bader's analysis of the density", "program": "our DFT code", "known_error": "In our tests on over 100 crystals, our DFT code's and VASP's mean charges of an element differed by 0.01 e in the median, and by about 0.3 e at most, in perchlorates, where our DFT code's match a calculation with all the electrons."}, "notes": ["Sites are numbered by element in the order of the structure's list, and are given only where an element's atoms differ by 0.05 e or more.", "A Bader charge is not an oxidation state: in a salt it's usually smaller, and in an alloy it also counts how the atoms share the space.", "Our own script averages the atoms' charges, and gives any maximum of the density on a bond between two like atoms of a non-metal or metalloid to those atoms.", "Electrons between the atoms, as in an electride, count as an atom's unless the density has a maximum there.", "The values leave out spin–orbit coupling.", "The remaining notes are on the crystal's structure and ground state.", "r²SCAN puts the magnetic metals Cr, Fe and Co too low in energy beside many of their compounds, so one that has been made can seem unstable, most of all where that element is among its competing phases.", "r²SCAN can give a metal moments that are too large, or that the real one lacks, and can choose the wrong order."], "values": {"mean_charges_e": {"Hf": 1.38, "Mn": -0.07, "Co": -3.16, "Al": 0.72}, "charges_of_unlike_sites_e": {"Al1": 1.48, "Al2": 0.53}, "mean_basin_volumes_Å3": {"Hf": 14.8, "Mn": 16.1, "Co": 23.3, "Al": 11.9}}, "structure": {"cell": {"a": 8.781, "c": 3.936}, "sites": [["Hf", "4g", 0.1765, 0.6765, 0], ["Mn", "2a", 0, 0, 0], ["Co", "4g", 0.3832, 0.8832, 0], ["Al", "2c", 0, 0.5, 0.5], ["Al", "8j", 0.0661, 0.2101, 0.5]], "relaxed_in": "r²SCAN", "starting_structure": "a calculated one from the Alexandria database"}, "ground_state": {"method": "r²SCAN", "program": "our DFT code", "energy_above_hull_meV_per_atom": 51, "magnetic_order": "antiferromagnetic"}, "run_times": {"this_property": ["Our DFT code, r²SCAN single point with Bader charges (20 atoms, 288 k-points, spin-polarised): 1.8 min on 16 vCPUs (Intel Xeon)."]}}